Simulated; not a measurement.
{"formula": "Nd3NS3", "space_group": "Pnma", "property": "infrared spectrum", "method": {"name": "r²SCAN, from the harmonic vibrations at Γ and the Born charges", "program": "our DFT code", "known_error": "In our tests of r²SCAN on 200 measured infrared and Raman lines of 41 crystals, half of the frequencies were within 1.6% and nine in ten within 7%, soft ones worst, but no intensity was compared with a measurement; none of those tests used our PAW files with 4f in the core."}, "notes": ["By symmetry, the optical modes are 14Ag + 7B1g + 14B2g + 7B3g, seen in Raman spectra alone; 13B1u + 6B2u + 13B3u, seen in infrared spectra alone; and 7Au, seen in neither.", "Only a few kinds of bond are examined in naming a mode's motion, so it may also stretch others.", "The lines are at their harmonic, transverse frequencies. Stability away from Γ wasn't calculated. Intensities are areas, averaged over directions and for a mole of the formula as it's written. A relative one has the largest as 100, and is null where symmetry forbids the line. Brackets give the direction of the field that is absorbed. Only the main shares of the kinetic energy are given.", "The remaining notes are on the crystal's structure and ground state.", "Nd is calculated as trivalent, with its 4f electrons held in the core, so their moment and levels are left out. Its PAW file is pslibrary's, regenerated with an added f projector that was set by agreement with VASP.", "The gap in r²SCAN is typically 20 to 30% too narrow, by our tests."], "caution": "Some of these results are doubtful; see the notes after them.", "values": {"infrared_active_lines": 32, "strongest_line_cm-1": 188, "its_intensity_km_per_mol": 1143, "total_intensity_km_per_mol": 5978, "highest_polar_longitudinal_frequency_cm-1": 576, "lines": [{"frequency_cm-1": 40, "symmetry": "Ag", "relative_intensity": null, "raman_active": true, "kinetic_energy": "Nd 84%"}, {"frequency_cm-1": 44, "symmetry": "Au", "relative_intensity": null, "raman_active": false, "kinetic_energy": "Nd 83%"}, {"frequency_cm-1": 49, "symmetry": "B1g", "relative_intensity": null, "raman_active": true, "kinetic_energy": "Nd 87%"}, {"frequency_cm-1": 51, "symmetry": "B3u (∥ a)", "relative_intensity": 0, "raman_active": false, "kinetic_energy": "Nd 90%"}, {"frequency_cm-1": 54, "symmetry": "B3g", "relative_intensity": null, "raman_active": true, "kinetic_energy": "Nd 86%"}, {"frequency_cm-1": 54, "symmetry": "B2g", "relative_intensity": null, "raman_active": true, "kinetic_energy": "Nd 89%"}, {"frequency_cm-1": 57, "symmetry": "B3u (∥ a)", "relative_intensity": 0, "raman_active": false, "kinetic_energy": "Nd 76%, S 24%"}, {"frequency_cm-1": 67, "symmetry": "B1u (∥ c)", "relative_intensity": 0, "raman_active": false, "kinetic_energy": "Nd 85%, S 15%"}, {"frequency_cm-1": 69, "symmetry": "Ag", "relative_intensity": null, "raman_active": true, "kinetic_energy": "Nd 96%"}, {"frequency_cm-1": 73, "symmetry": "Au", "relative_intensity": null, "raman_active": false, "kinetic_energy": "Nd 89%"}, {"frequency_cm-1": 80, "symmetry": "B1u (∥ c)", "relative_intensity": 2, "raman_active": false, "kinetic_energy": "Nd 89%"}, {"frequency_cm-1": 80, "symmetry": "B2g", "relative_intensity": null, "raman_active": true, "kinetic_energy": "Nd 86%"}, {"frequency_cm-1": 80, "symmetry": "Ag", "relative_intensity": null, "raman_active": true, "kinetic_energy": "Nd 89%"}, {"frequency_cm-1": 81, "symmetry": "B3g", "relative_intensity": null, "raman_active": true, "kinetic_energy": "Nd 92%"}, {"frequency_cm-1": 85, "symmetry": "B2u (∥ b)", "relative_intensity": 0, "raman_active": false, "kinetic_energy": "Nd 94%"}, {"frequency_cm-1": 86, "symmetry": "B1g", "relative_intensity": null, "raman_active": true, "kinetic_energy": "Nd 95%"}, {"frequency_cm-1": 96, "symmetry": "B2g", "relative_intensity": null, "raman_active": true, "kinetic_energy": "Nd 94%"}, {"frequency_cm-1": 102, "symmetry": "B3g", "relative_intensity": null, "raman_active": true, "kinetic_energy": "Nd 97%"}, {"frequency_cm-1": 102, "symmetry": "B1g", "relative_intensity": null, "raman_active": true, "kinetic_energy": "Nd 97%"}, {"frequency_cm-1": 104, "symmetry": "B2u (∥ b)", "relative_intensity": 0, "raman_active": false, "kinetic_energy": "Nd 98%"}, {"frequency_cm-1": 104, "symmetry": "Au", "relative_intensity": null, "raman_active": false, "kinetic_energy": "Nd 98%"}, {"frequency_cm-1": 106, "symmetry": "B1u (∥ c)", "relative_intensity": 0, "raman_active": false, "kinetic_energy": "Nd 81%, S 18%"}, {"frequency_cm-1": 118, "symmetry": "B3u (∥ a)", "relative_intensity": 1, "raman_active": false, "kinetic_energy": "Nd 65%, S 34%"}, {"frequency_cm-1": 122, "symmetry": "B2g", "relative_intensity": null, "raman_active": true, "kinetic_energy": "Nd 95%"}, {"frequency_cm-1": 128, "symmetry": "B2g", "relative_intensity": null, "raman_active": true, "kinetic_energy": "Nd 86%"}, {"frequency_cm-1": 131, "symmetry": "Ag", "relative_intensity": null, "raman_active": true, "kinetic_energy": "Nd 84%, S 15%"}, {"frequency_cm-1": 133, "symmetry": "B1u (∥ c)", "relative_intensity": 11, "raman_active": false, "kinetic_energy": "Nd 86%"}, {"frequency_cm-1": 140, "symmetry": "Ag", "relative_intensity": null, "raman_active": true, "kinetic_energy": "Nd 90%"}, {"frequency_cm-1": 141, "symmetry": "B3u (∥ a)", "relative_intensity": 11, "raman_active": false, "kinetic_energy": "Nd 54%, S 45%"}, {"frequency_cm-1": 150, "symmetry": "B3u (∥ a)", "relative_intensity": 0, "raman_active": false, "kinetic_energy": "Nd 84%, S 15%"}, {"frequency_cm-1": 153, "symmetry": "B1u (∥ c)", "relative_intensity": 32, "raman_active": false, "kinetic_energy": "S 63%, Nd 37%"}, {"frequency_cm-1": 165, "symmetry": "Ag", "relative_intensity": null, "raman_active": true, "kinetic_energy": "S 73%, Nd 26%"}, {"frequency_cm-1": 168, "symmetry": "Ag", "relative_intensity": null, "raman_active": true, "kinetic_energy": "S 56%, Nd 43%"}, {"frequency_cm-1": 170, "symmetry": "B3u (∥ a)", "relative_intensity": 5, "raman_active": false, "kinetic_energy": "Nd 67%, S 33%"}, {"frequency_cm-1": 173, "symmetry": "B2g", "relative_intensity": null, "raman_active": true, "kinetic_energy": "S 50%, Nd 49%"}, {"frequency_cm-1": 173, "symmetry": "B1u (∥ c)", "relative_intensity": 0, "raman_active": false, "kinetic_energy": "S 79%, Nd 19%"}, {"frequency_cm-1": 179, "symmetry": "B3u (∥ a)", "relative_intensity": 43, "raman_active": false, "kinetic_energy": "S 76%, Nd 24%"}, {"frequency_cm-1": 180, "symmetry": "Au", "relative_intensity": null, "raman_active": false, "kinetic_energy": "S 81%, Nd 18%"}, {"frequency_cm-1": 184, "symmetry": "B2g", "relative_intensity": null, "raman_active": true, "kinetic_energy": "Nd 56%, S 42%"}, {"frequency_cm-1": 185, "symmetry": "B1u (∥ c)", "relative_intensity": 3, "raman_active": false, "kinetic_energy": "Nd 81%, S 18%"}, {"frequency_cm-1": 187, "symmetry": "B3g", "relative_intensity": null, "raman_active": true, "kinetic_energy": "S 84%, Nd 15%"}, {"frequency_cm-1": 187, "symmetry": "Ag", "relative_intensity": null, "raman_active": true, "kinetic_energy": "Nd 50%, S 49%"}, {"frequency_cm-1": 187, "symmetry": "B2g", "relative_intensity": null, "raman_active": true, "kinetic_energy": "S 94%"}, {"frequency_cm-1": 188, "symmetry": "B2u (∥ b)", "relative_intensity": 100, "raman_active": false, "kinetic_energy": "S 80%, Nd 19%"}, {"frequency_cm-1": 191, "symmetry": "B1u (∥ c)", "relative_intensity": 12, "raman_active": false, "kinetic_energy": "S 89%"}, {"frequency_cm-1": 196, "symmetry": "B2u (∥ b)", "relative_intensity": 9, "raman_active": false, "kinetic_energy": "S 97%"}, {"frequency_cm-1": 198, "symmetry": "B1g", "relative_intensity": null, "raman_active": true, "kinetic_energy": "S 87%"}, {"frequency_cm-1": 206, "symmetry": "B3u (∥ a)", "relative_intensity": 2, "raman_active": false, "kinetic_energy": "S 71%, Nd 29%"}, {"frequency_cm-1": 212, "symmetry": "B1g", "relative_intensity": null, "raman_active": true, "kinetic_energy": "S 100%"}, {"frequency_cm-1": 212, "symmetry": "Au", "relative_intensity": null, "raman_active": false, "kinetic_energy": "S 94%"}, {"frequency_cm-1": 213, "symmetry": "B3g", "relative_intensity": null, "raman_active": true, "kinetic_energy": "S 95%"}, {"frequency_cm-1": 215, "symmetry": "Au", "relative_intensity": null, "raman_active": false, "kinetic_energy": "S 96%"}, {"frequency_cm-1": 219, "symmetry": "Ag", "relative_intensity": null, "raman_active": true, "kinetic_energy": "S 89%"}, {"frequency_cm-1": 224, "symmetry": "B1g", "relative_intensity": null, "raman_active": true, "kinetic_energy": "S 95%"}, {"frequency_cm-1": 225, "symmetry": "B2g", "relative_intensity": null, "raman_active": true, "kinetic_energy": "S 93%"}, {"frequency_cm-1": 226, "symmetry": "B2u (∥ b)", "relative_intensity": 3, "raman_active": false, "kinetic_energy": "S 97%"}, {"frequency_cm-1": 228, "symmetry": "Ag", "relative_intensity": null, "raman_active": true, "kinetic_energy": "S 87%"}, {"frequency_cm-1": 230, "symmetry": "B3g", "relative_intensity": null, "raman_active": true, "kinetic_energy": "S 98%"}, {"frequency_cm-1": 242, "symmetry": "B1u (∥ c)", "relative_intensity": 19, "raman_active": false, "kinetic_energy": "S 89%"}, {"frequency_cm-1": 243, "symmetry": "B3u (∥ a)", "relative_intensity": 26, "raman_active": false, "kinetic_energy": "S 87%"}, {"frequency_cm-1": 245, "symmetry": "B2g", "relative_intensity": null, "raman_active": true, "kinetic_energy": "S 91%"}, {"frequency_cm-1": 259, "symmetry": "Ag", "relative_intensity": null, "raman_active": true, "kinetic_energy": "S 88%"}, {"frequency_cm-1": 264, "symmetry": "B2g", "relative_intensity": null, "raman_active": true, "kinetic_energy": "S 89%"}, {"frequency_cm-1": 270, "symmetry": "B1u (∥ c)", "relative_intensity": 4, "raman_active": false, "kinetic_energy": "S 88%"}, {"frequency_cm-1": 276, "symmetry": "B3u (∥ a)", "relative_intensity": 3, "raman_active": false, "kinetic_energy": "S 94%"}, {"frequency_cm-1": 281, "symmetry": "Ag", "relative_intensity": null, "raman_active": true, "kinetic_energy": "S 96%"}, {"frequency_cm-1": 296, "symmetry": "B3u (∥ a)", "relative_intensity": 4, "raman_active": false, "kinetic_energy": "S 86%"}, {"frequency_cm-1": 299, "symmetry": "B2g", "relative_intensity": null, "raman_active": true, "kinetic_energy": "S 89%"}, {"frequency_cm-1": 301, "symmetry": "B1u (∥ c)", "relative_intensity": 1, "raman_active": false, "kinetic_energy": "S 93%"}, {"frequency_cm-1": 401, "symmetry": "Au", "relative_intensity": null, "raman_active": false, "kinetic_energy": "N 95%", "motion": "stretches Nd–N"}, {"frequency_cm-1": 403, "symmetry": "B2u (∥ b)", "relative_intensity": 86, "raman_active": false, "kinetic_energy": "N 96%", "motion": "stretches Nd–N"}, {"frequency_cm-1": 403, "symmetry": "B3g", "relative_intensity": null, "raman_active": true, "kinetic_energy": "N 96%", "motion": "stretches Nd–N"}, {"frequency_cm-1": 406, "symmetry": "B1g", "relative_intensity": null, "raman_active": true, "kinetic_energy": "N 97%", "motion": "stretches Nd–N"}, {"frequency_cm-1": 450, "symmetry": "Ag", "relative_intensity": null, "raman_active": true, "kinetic_energy": "N 92%", "motion": "stretches Nd–N"}, {"frequency_cm-1": 455, "symmetry": "B3u (∥ a)", "relative_intensity": 45, "raman_active": false, "kinetic_energy": "N 92%", "motion": "stretches Nd–N"}, {"frequency_cm-1": 478, "symmetry": "B1u (∥ c)", "relative_intensity": 40, "raman_active": false, "kinetic_energy": "N 92%", "motion": "stretches Nd–N"}, {"frequency_cm-1": 482, "symmetry": "B2g", "relative_intensity": null, "raman_active": true, "kinetic_energy": "N 89%", "motion": "stretches Nd–N"}, {"frequency_cm-1": 527, "symmetry": "B3u (∥ a)", "relative_intensity": 18, "raman_active": false, "kinetic_energy": "N 94%", "motion": "stretches Nd–N"}, {"frequency_cm-1": 543, "symmetry": "B1u (∥ c)", "relative_intensity": 43, "raman_active": false, "kinetic_energy": "N 94%", "motion": "stretches Nd–N"}, {"frequency_cm-1": 543, "symmetry": "Ag", "relative_intensity": null, "raman_active": true, "kinetic_energy": "N 93%", "motion": "stretches Nd–N"}, {"frequency_cm-1": 568, "symmetry": "B2g", "relative_intensity": null, "raman_active": true, "kinetic_energy": "N 94%", "motion": "stretches Nd–N"}]}, "structure": {"cell": {"a": 12.288, "b": 4.025, "c": 13.175}, "sites": [["Nd", "4c", 0.0432, 0.25, 0.148], ["Nd", "4c", 0.0788, 0.25, 0.6285], ["Nd", "4c", 0.2191, 0.25, 0.8651], ["N", "4c", 0.0434, 0.25, 0.798], ["S", "4c", 0.085, 0.25, 0.3939], ["S", "4c", 0.2719, 0.25, 0.1958], ["S", "4c", 0.3633, 0.25, 0.4946]], "relaxed_in": "r²SCAN", "starting_structure": "a calculated one from the Materials Project"}, "ground_state": {"method": "r²SCAN", "program": "our DFT code", "energy_above_hull_meV_per_atom": 0, "magnetic_order_without_4f_moments": "none"}, "notes_on_the_results": {"notes": ["The second strongest line, at 403 cm⁻¹, is 86% as strong as the strongest, so a small error could make them change places.", "The Born charges, as means over directions and each element's atoms, are 3.96 for Nd, −3.76 for N and −2.71 for S. A line's dipole needn't follow from the mean Born charges, since their principal values run from −3.17 to −2.12 for S."]}, "run_times": {"this_property": ["Our DFT code, r²SCAN DFPT Γ-point phonons, permittivity and Born charges with their ground state (28 atoms, 24 k-points, 160-point k-mesh for the field's response in a reduced basis): 42 min on 16 vCPUs (Intel Xeon)."]}}